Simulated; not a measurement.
{"formula": "SrCaGe", "space_group": "Pnma", "property": "phonon spectrum", "method": {"name": "harmonic phonons by finite displacements in r²SCAN", "program": "The DFT code for the forces and phonopy 4.13 for the interpolation, with our own scripts for the force constants and sums", "known_error": "In our tests of r²SCAN on insulators without moments, the highest optical frequency at Γ, without any longitudinal shift, was typically 1.3% from the measured one (91 crystals) and the entropy at 298 K 1.2% (62), with nine in ten within about 6 and 4%, but one soft polar mode was 30% too low."}, "notes": ["The force constants are from frozen waves at 8 distinct wavevectors, on a superlattice that is at least 9 Å across.", "The LO–TO splitting is from Born charges and ε∞ found by perturbation theory with r²SCAN.", "The optical frequencies at Γ are without the shift of the longitudinal modes.", "On a superlattice under 10 Å across the displacements may be off by 5% or more, since it has few of the long waves on which they rest.", "The sums over the modes are given whether or not the crystal survives to each temperature, and leave out anharmonicity and thermal expansion.", "An instability between the calculated wavevectors could be missed, as could a weak one to a uniform strain.", "The Debye temperature is that of a Debye spectrum with the same mean frequency, and can lie far from the usual one, which rests on the sound waves.", "The dispersion's lines are in the reciprocal axes of the conventional cell, and run from Γ up to the wave that doubles the primitive cell. A point with * is interpolated, which is least sure for the lowest branches, and can make a real mode imaginary. At ζ = 0 the longitudinal modes have their shift for that direction. On a superlattice under 10 Å across, a low mode with * can be off by half or more, as one was in our test of HfVGe.", "Wavevectors q are in the reciprocal axes of the conventional cell."], "values": {"has_imaginary_modes": false, "highest_frequency_cm-1": 212, "optical_frequencies_at_gamma_cm-1": [71, 73, 75, 78, 80, 89, 89, 90, 91, 98, 100, 100, 106, 110, 110, 112, 118, 127, 128, 139, 147, 160, 164, 173, 177, 184, 186, 188, 192, 193, 195, 200, 203], "highest_longitudinal_frequency_at_gamma_cm-1": 209, "frequencies_at_zone_boundary_cm-1": {"q = (1/2, 0, 0)": [44, 44, 55, 55, 72, 72, 80, 80, 85, 85, 88, 88, 93, 93, 100, 100, 108, 108, 112, 112, 133, 133, 144, 144, 170, 170, 180, 180, 186, 186, 192, 192, 199, 199, 203, 203], "q = (0, 0, 1/2)": [45, 45, 46, 46, 67, 67, 86, 86, 90, 90, 92, 92, 93, 93, 108, 108, 109, 109, 117, 117, 130, 130, 141, 141, 164, 164, 170, 170, 185, 185, 194, 194, 200, 200, 208, 208], "q = (1/2, 0, 1/2)": [59, 59, 64, 64, 64, 64, 68, 68, 90, 90, 92, 92, 98, 98, 107, 107, 109, 109, 112, 112, 122, 122, 135, 135, 167, 167, 172, 172, 186, 186, 198, 198, 202, 202, 204, 204], "q = (0, 1/2, 1/2)": [60, 60, 60, 60, 74, 74, 81, 81, 84, 84, 99, 99, 106, 106, 106, 106, 118, 118, 119, 119, 130, 130, 142, 142, 162, 162, 162, 162, 182, 182, 189, 189, 200, 200, 211, 211], "q = (0, 1/2, 0)": [60, 60, 69, 69, 75, 75, 81, 81, 84, 84, 86, 86, 104, 104, 108, 108, 121, 121, 125, 125, 132, 132, 137, 137, 157, 157, 164, 164, 185, 185, 190, 190, 204, 204, 204, 204], "q = (1/2, 1/2, 1/2)": [60, 60, 60, 60, 82, 82, 82, 82, 85, 85, 85, 85, 101, 101, 101, 101, 116, 116, 116, 116, 140, 140, 140, 140, 160, 160, 160, 160, 184, 184, 184, 184, 211, 211, 211, 211], "q = (1/2, 1/2, 0)": [61, 61, 61, 61, 78, 78, 78, 78, 86, 86, 86, 86, 106, 106, 106, 106, 118, 118, 118, 118, 135, 135, 135, 135, 161, 161, 161, 161, 185, 185, 185, 185, 209, 209, 209, 209]}, "dispersion_cm-1": {"(ζ, 0, 0)": {"ζ = 0": [0, 0, 0, 72, 73, 75, 78, 80, 89, 89, 90, 91, 98, 100, 100, 110, 110, 112, 118, 124, 127, 128, 142, 147, 164, 173, 177, 179, 184, 186, 188, 192, 195, 198, 200, 203], "ζ = 1/4*": [25, 29, 41, 63, 72, 76, 77, 79, 81, 88, 89, 91, 97, 102, 104, 104, 107, 110, 111, 120, 130, 130, 143, 144, 165, 175, 177, 180, 185, 186, 190, 192, 196, 200, 201, 202], "ζ = 1/2": [44, 44, 55, 55, 72, 72, 80, 80, 85, 85, 88, 88, 93, 93, 100, 100, 108, 108, 112, 112, 133, 133, 144, 144, 170, 170, 180, 180, 186, 186, 192, 192, 199, 199, 203, 203]}, "(0, ζ, 0)": {"ζ = 0": [0, 0, 0, 71, 73, 75, 78, 80, 89, 89, 90, 91, 100, 100, 106, 110, 110, 112, 118, 127, 127, 128, 139, 147, 160, 164, 173, 177, 184, 188, 192, 193, 195, 200, 203, 206], "ζ = 1/4*": [46, 47, 63, 64, 70, 72, 74, 78, 80, 88, 95, 101, 105, 106, 106, 113, 113, 113, 120, 125, 125, 125, 138, 142, 162, 162, 165, 168, 189, 189, 189, 190, 198, 204, 204, 207], "ζ = 1/2": [60, 60, 69, 69, 75, 75, 81, 81, 84, 84, 86, 86, 104, 104, 108, 108, 121, 121, 125, 125, 132, 132, 137, 137, 157, 157, 164, 164, 185, 185, 190, 190, 204, 204, 204, 204]}, "(0, 0, ζ)": {"ζ = 0": [0, 0, 0, 71, 73, 75, 78, 82, 89, 89, 90, 91, 98, 100, 100, 106, 110, 112, 117, 118, 128, 139, 142, 147, 160, 164, 176, 177, 184, 186, 188, 193, 195, 200, 203, 209], "ζ = 1/4*": [22, 25, 37, 63, 66, 73, 83, 87, 88, 90, 91, 91, 96, 101, 103, 104, 109, 110, 113, 125, 125, 136, 141, 145, 162, 165, 170, 176, 184, 186, 192, 193, 197, 202, 204, 209], "ζ = 1/2": [45, 45, 46, 46, 67, 67, 86, 86, 90, 90, 92, 92, 93, 93, 108, 108, 109, 109, 117, 117, 130, 130, 141, 141, 164, 164, 170, 170, 185, 185, 194, 194, 200, 200, 208, 208]}}, "density_of_states": {"bin_width_cm-1": 20, "percent_of_modes": [0, 1, 6, 14, 16, 17, 12, 3, 10, 12, 10]}, "mean_frequency_cm-1": 126, "mean_frequency_by_element_cm-1": {"Sr": 93, "Ca": 167, "Ge": 118}, "debye_temperature_of_the_mean_frequency_K": 241, "widest_gap_cm-1": 10, "branch_groups": [{"branches": 24, "range_cm-1": [0, 147], "kinetic_energy_percent": {"Sr": 46, "Ge": 44, "Ca": 10}}, {"branches": 12, "range_cm-1": [157, 212], "kinetic_energy_percent": {"Ca": 80, "Ge": 13}}], "zero_point_energy_meV_per_atom": 23.4, "vibrational_free_energy_meV_per_atom": {"50 K": 23, "100 K": 17, "200 K": -8, "298 K": -44, "600 K": -198, "1000 K": -464}, "vibrational_entropy_J_per_K_mol_atoms": {"50 K": 5.4, "100 K": 15.7, "200 K": 30.5, "298 K": 40.0, "600 K": 57.1, "1000 K": 69.8}, "isochoric_heat_capacity_J_per_K_mol_atoms": {"50 K": 10.5, "100 K": 18.9, "200 K": 23.1, "298 K": 24.1, "600 K": 24.7, "1000 K": 24.9}, "isochoric_specific_heat_at_298_K_J_per_g_K": 0.361, "mean_on_site_force_constant_N_per_m": {"Sr": 50, "Ca": 70, "Ge": 65}, "rms_displacement_along_one_axis_at_298_K_Å": {"Sr": 0.12, "Ca": 0.109, "Ge": 0.105}, "rms_displacement_along_one_axis_at_0_K_Å": {"Sr": 0.049, "Ca": 0.054, "Ge": 0.047}, "rms_displacement_by_axis_at_298_K_Å": {"Sr": {"a": 0.115, "b": 0.127, "c": 0.117}, "Ca": {"a": 0.116, "b": 0.103, "c": 0.108}, "Ge": {"a": 0.107, "b": 0.103, "c": 0.104}}}, "structure": {"cell": {"a": 8.123, "b": 4.95, "c": 9.11}, "sites": [["Sr", "4c", 0.0216, 0.25, 0.1789], ["Ca", "4c", 0.1474, 0.25, 0.5748], ["Ge", "4c", 0.2681, 0.25, 0.8953]], "relaxed_in": "r²SCAN", "starting_structure": "a measured one from the Crystallography Open Database"}, "ground_state": {"method": "r²SCAN", "program": "dft", "energy_above_hull_meV_per_atom": 0, "magnetic_order": "none"}, "notes_on_the_results": {"notes": ["The zone's boundary is listed only where a wave doubles the cell. The softest mode there has 49% of its kinetic energy on Sr, 33% on Ge and 17% on Ca, and moves the atoms mostly along c. Sr moves furthest.", "The remaining notes are on the crystal's structure and ground state.", "At its size, the gap in r²SCAN is typically 20 to 40% too narrow, by our tests, and can be under half the real one."]}, "run_times": {"this_property": ["r²SCAN single point (12 atoms, 192 k-points): 96 s on 4 vCPUs (AMD EPYC).", "r²SCAN single point, 50 runs: from 29 s (12 atoms, 192 k-points) to 97 s (24 atoms, 96 k-points) on 16 vCPUs (AMD EPYC), summing to 55 min.", "r²SCAN DFPT permittivity and Born charges with their ground state (12 atoms, 108 k-points, 500-point k-mesh for the density and further k-points of its own for the field's response): 4.8 min on 16 vCPUs (AMD EPYC).", "phonopy, phonon spectrum and thermal properties from given force constants (12 atoms): 3 s on 4 vCPUs (Intel Xeon).", "phonopy, phonon density of states from given force constants (12 atoms): 1 s on 4 vCPUs (Intel Xeon).", "phonopy, phonon dispersion from given force constants (12 atoms): 2 s on 4 vCPUs (Intel Xeon).", "Together these used 16 vCPU-hours."]}}